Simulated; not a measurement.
{"formula": "HgZnTe2", "space_group": "P-4m2", "property": "Seebeck coefficient against doping and temperature", "of": {"carriers": "electrons"}, "method": {"name": "Boltzmann equation at a constant relaxation time, on HSE06's bands with spin–orbit coupling, as our own script fitted them to its levels and r²SCAN's", "program": "The DFT code and BoltzTraP2 26.3.1", "known_error": "In our tests on 16 doped crystals with gaps under 1 eV in r²SCAN, it missed 66 measured coefficients by 20 μV/K in the median, and nine in ten by under 70."}, "notes": ["BoltzTraP2 interpolated the bands from 131 k-points that symmetry leaves distinct, and misses further points near the edges by about 1 meV.", "Each mass is that of one parabolic band with as many electrons and the same conductivity or Seebeck coefficient. Those are of the electrons alone, and count the undoped crystal's own among them.", "The values without an axis are for grains of all orientations side by side.", "While one sign of carrier conducts, the coefficient depends on how the relaxation time changes with energy, and not on its length. The second set of values has scattering in proportion to the density of states, which in doped crystals missed measurements by more, nearly always falling short, and sometimes had the wrong sign.", "Doping only moves the Fermi level in the static crystal's bands, which is crude at 10²¹ per cm³. Phonon drag and polarons are left out, and whether the crystal can be so doped or so heated isn't calculated.", "The remaining notes are on the crystal's structure and ground state.", "The ground state's two gaps alone don't show whether spin–orbit coupling has inverted the bands.", "Without spin–orbit coupling, a narrow gap in r²SCAN+rVV10 of a compound of Sb, Te, Hg or Tl can be too wide as well as too narrow.", "With spin–orbit coupling a gap in r²SCAN+rVV10 is usually too narrow, unless the bands are inverted, so it needn't be nearer the real one than the gap without."], "caution": "Some of these results are doubtful; see the notes after them.", "values": {"net_doping_per_cm3": [1e+18, 1e+19, 1e+20, 1e+21], "seebeck_coefficient_microvolt_per_K": {"300 K": [-155, -48, null, null], "600 K": [-242, -95, null, null], "900 K": [-298, -140, null, null]}, "seebeck_coefficient_with_scattering_by_density_of_states_microvolt_per_K": {"300 K": [-104, -15, null, null], "600 K": [-178, -39, null, null], "900 K": [-227, -66, null, null]}, "seebeck_coefficient_by_axis_microvolt_per_K": {"a": {"300 K": [-154, -48, null, null], "600 K": [-241, -94, null, null], "900 K": [-297, -138, null, null]}, "c": {"300 K": [-155, -49, null, null], "600 K": [-243, -96, null, null], "900 K": [-300, -142, null, null]}}, "conductivity_over_relaxation_time_1e18_per_ohm_m_s": {"300 K": [0.39, 2.9, null, null], "600 K": [0.35, 2.8, null, null], "900 K": [0.31, 2.6, null, null]}, "conductivity_over_relaxation_time_by_axis_1e18_per_ohm_m_s": {"a": {"300 K": [0.42, 3.1, null, null], "600 K": [0.37, 2.9, null, null], "900 K": [0.33, 2.7, null, null]}, "c": {"300 K": [0.34, 2.6, null, null], "600 K": [0.3, 2.5, null, null], "900 K": [0.27, 2.3, null, null]}}, "undoped_seebeck_coefficient_microvolt_per_K": {"600 K": -426, "900 K": -284}, "undoped_seebeck_coefficient_with_scattering_by_density_of_states_microvolt_per_K": {"600 K": -575, "900 K": -383}, "undoped_seebeck_coefficient_by_axis_microvolt_per_K": {"a": {"600 K": -426, "900 K": -288}, "c": {"600 K": -426, "900 K": -276}}, "undoped_conductivity_over_relaxation_time_1e18_per_ohm_m_s": {"600 K": 0.003, "900 K": 0.051}, "undoped_conductivity_over_relaxation_time_by_axis_1e18_per_ohm_m_s": {"a": {"600 K": 0.0032, "900 K": 0.054}, "c": {"600 K": 0.0026, "900 K": 0.046}}, "undoped_carriers_of_each_sign_per_cm3": {"600 K": 7100000000000000.0, "900 K": 1.4e+17}, "fermi_level_above_the_conduction_band_bottom_eV": {"300 K": [0.04, 0.22, null, null], "600 K": [0.0, 0.2, null, null], "900 K": [-0.07, 0.17, null, null]}, "conductivity_mass_in_electron_masses": {"300 K": [0.072, 0.097, null, null], "600 K": [0.082, 0.1, null, null], "900 K": [0.093, 0.11, null, null]}, "seebeck_mass_in_electron_masses": {"300 K": [0.064, 0.075, null, null], "600 K": [0.068, 0.078, null, null], "900 K": [0.075, 0.085, null, null]}, "highest_power_factor_over_relaxation_time_1e10_W_per_m_K2_s": {"300 K": 0.94, "600 K": 2.8, "900 K": 7.9}, "doping_at_that_power_factor_per_cm3": {"300 K": 1e+18, "600 K": 6e+19, "900 K": 7e+19}, "seebeck_coefficient_at_that_power_factor_microvolt_per_K": {"300 K": -137, "600 K": -53, "900 K": -86}, "with_a_coefficient_of_at_least_100_microvolt_per_K": {"highest_power_factor_over_relaxation_time_1e10_W_per_m_K2_s": {"600 K": 2.6, "900 K": 5.4}, "doping_at_that_power_factor_per_cm3": {"600 K": 5e+18, "900 K": 3e+19}, "seebeck_coefficient_at_that_power_factor_microvolt_per_K": {"600 K": -132, "900 K": -100}}, "gap_of_these_bands_eV": 0.67}, "structure": {"cell": {"a": 4.439, "c": 6.341}, "sites": [["Hg", "1a", 0, 0, 0], ["Zn", "1c", 0.5, 0.5, 0.5], ["Te", "2g", 0, 0.5, 0.2717]], "relaxed_in": "r²SCAN+rVV10", "starting_structure": "a calculated one from the Materials Project"}, "ground_state": {"method": "r²SCAN+rVV10", "program": "dft", "energy_above_hull_meV_per_atom": 11, "magnetic_order": "none"}, "notes_on_the_results": {"notes": ["The bands are r²SCAN's, corrected by a fit to HSE06's own levels at 43 k-points. Near the edges the fit misses a point that is left out of it by about 2 meV, on average.", "The bands have a gap of 0.67 eV, against a gap of 0.29 eV in r²SCAN with spin–orbit coupling.", "Within 0.3 eV of their bottom, the conduction bands have minima at Γ (one valley).", "The undoped values hang on the gap, and the coefficient above all on the assumption that electrons and holes have the same relaxation time. At 600 K they hold only for a perfect crystal, since a real one's defects can outnumber so few carriers. At 300 K the gap is too wide for the sums to give them.", "A null Seebeck coefficient at one doping is where the Fermi level would lie over 0.5 eV beyond the gap, which wasn't calculated.", "The highest power factor is sought among the dopings of 10¹⁷ to 10²¹ per cm³ that give the coefficient the carriers' own sign, and leave the Fermi level within 0.5 eV of the gap. At 600 and 900 K it is still rising at one of those limits. At 600 and 900 K its coefficient is under 100 μV/K in size, so the carriers' own conduction of heat would leave a poor thermoelectric.", "The remaining notes are on the crystal's structure and ground state.", "Another structure of this formula, one built by analogy in space group I-42d, lies 8 meV per atom below the crystal."]}, "run_times": {"this_property": ["r²SCAN single point, 2 runs (4 atoms): 7 s (72 k-points) and 8 s (294 k-points) on 4 vCPUs (AMD EPYC).", "r²SCAN single point with band energies, 2 runs (4 atoms, 245 k-points): 7 s (bands at 3 k-points) and 15 s (bands at 100 k-points) on 4 vCPUs (AMD EPYC).", "r²SCAN+SOC single point with band energies, 4 runs (4 atoms, 150 k-points): from 16 s (bands at 12 k-points) to 24 s (bands at 40 k-points) on 4 vCPUs (AMD EPYC), summing to 79 s.", "r²SCAN+SOC single point with band energies (4 atoms, 150 k-points, bands at 60 k-points): 10 s on 16 vCPUs (AMD EPYC).", "Gaussian-process model of a hybrid's correction to the bands, 3 runs: 1 s each on 4 vCPUs (AMD EPYC), summing to 3 s.", "HSE06+SOC single point with band energies, 2 runs (4 atoms, 75 k-points, light settings): 53 s (bands at 13 k-points) and 60 s (bands at 18 k-points) on 16 vCPUs (AMD EPYC).", "BoltzTraP2, band interpolation and Boltzmann transport (4 atoms, 8 bands, 131 irreducible k-points): 10 s on 4 vCPUs (AMD EPYC).", "BoltzTraP2, band interpolation and search for valleys (4 atoms, 8 bands, 131 irreducible k-points): 10 s on 4 vCPUs (AMD EPYC).", "Together these used 42 vCPU-minutes."]}}